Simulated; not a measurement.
{"formula": "Ba3MgTa2O9", "space_group": "P-3m1", "property": "the electronic and static permittivities, Born charges and optical vibrations at Γ", "method": {"name": "the dielectric response, starting from the crystal as relaxed in HSEsol", "program": "our DFT code", "run_in": "HSEsol", "by_quantity": ["birefringence: HSEsol, of the electrons alone, at long wavelengths; in size", "refractive index: HSEsol, of the electrons alone, at long wavelengths"], "in_general": "Perturbation theory gives the electronic permittivity and, except in most magnets, the Born charges. Where it can't take the ground state's functional, another stands in. Harmonic vibrations give the ions' part. Against measurements, r²SCAN's electronic permittivity was typically 5% off (HSE06's 2%), at worst 31% high or 66% low, and the top frequency 3%. Across 120 crystals, r²SCAN's static permittivity was typically 4% off below 20, and 21% above. Our DFT code gives the electrons' response and force constants. A repeat uses VASP. Our own scripts take slopes where runs give only forces or Berry phases, impose symmetry and sum rules, find the modes, and apply Gonze and Lee's formulas.", "caveats": ["Our DFT code calculated the response to a field and the vibrations at Γ by perturbation theory in HSEsol, for the relaxed crystal. The force constants come from a coarser k-mesh than usual, and are corrected by the change that r²SCAN shows between the two. The field's k-mesh was a little too coarse. So the response is corrected by two thirds of the change that r²SCAN shows from that mesh to a converged one, since HSE06's electronic permittivity changed by about that share in our tests."]}, "structure": {"cell": {"a": 5.725, "c": 7.037}, "sites": [["Ba", "1a", 0, 0, 0], ["Ba", "2d", "1/3", "2/3", 0.3372], ["Mg", "1b", 0, 0, 0.5], ["Ta", "2d", "1/3", "2/3", 0.8233], ["O", "3e", 0.5, 0, 0], ["O", "6i", 0.1717, 0.8283, 0.6752]], "relaxed_in": "HSEsol", "starting_structure": "a measured one from the Crystallography Open Database"}, "values": {"electronic_permittivity": 4.12, "static_permittivity": 26.6, "refractive_index": 2.03, "birefringence": 0.02, "lowest_optical_vibration_at_Γ_in_cm⁻¹": 100, "highest_vibration_at_Γ_without_the_longitudinal_shift_in_cm⁻¹": 847, "highest_vibration_at_Γ_with_the_longitudinal_shift_in_cm⁻¹": 848}, "notes_on_the_results": {"notes": ["Our DFT code calculated the response to a field and the vibrations at Γ by perturbation theory in HSEsol, for the relaxed crystal. The force constants come from a coarser k-mesh than usual, and are corrected by the change that r²SCAN shows between the two. The field's k-mesh was a little too coarse. So the response is corrected by two thirds of the change that r²SCAN shows from that mesh to a converged one, since HSE06's electronic permittivity changed by about that share in our tests. Uncorrected, its mean is 4.10.", "Electronic permittivity ε∞, with the ions held: 4.15 in the plane of a and b and 4.07 along c, with a mean of 4.12. Well below the gap and above the vibrations, the mean gives a refractive index of 2.030, and the birefringence is 0.020, with the lower index for a field along c.", "Born charges in e, as means over directions: Ba1 +2.74 (principal values +2.21, +3.01 and +3.01), Ba2 +2.78, Mg +2.71, Ta +6.33, O1 −2.85 (principal values −4.84, −1.89 and −1.83), O2 −2.52 (principal values −3.53, −2.02 and −2.01).", "Static permittivity, with the ions free and the cell held: 28.5 in the plane of a and b and 22.6 along c, with a mean of 26.6. Of the 22.4 that the ions add to the mean, 9.71 comes from the vibration at 223 cm⁻¹ (kinetic energy 75% O and 24% Ta), 4.11 from that at 135 cm⁻¹ (63% Ba, 21% Ta and 15% O) and 3.31 from that at 276 cm⁻¹ (67% O and 22% Ta). The lowest vibration that adds 0.1 or more is at 100 cm⁻¹ (92% Ba), and adds 0.11. The polar vibrations' mean frequency, weighted by what each adds and taken over inverse squares, is 185 cm⁻¹.", "Optical vibrations at Γ, without the longitudinal shift, run from 100 to 847 cm⁻¹, and number 42. The lowest one's kinetic energy is 92% Ba, and the highest one's 99% O. With the field that a long polar wave brings, the highest frequency in any direction is 848 cm⁻¹."]}, "run_times": {"this_calculation": ["Our DFT code, HSEsol DFPT Γ-point phonons with their ground state (15 atoms, 18 k-points): 5.4 min on 16 vCPUs (AMD EPYC).", "Our DFT code, r²SCAN DFPT Γ-point phonons with their ground state (15 atoms, 18 k-points): 2.0 min on 4 vCPUs (AMD EPYC).", "Our DFT code, r²SCAN DFPT Γ-point phonons with their ground state (15 atoms, 4×4×4 k-mesh): 4.0 min on 16 vCPUs (Intel Xeon).", "Our DFT code, HSEsol single point (15 atoms, 18 k-points): 13 s on 16 vCPUs (AMD EPYC).", "Our DFT code, HSEsol DFPT permittivity and Born charges with their ground state (15 atoms, 18 k-points): 1.9 min on 16 vCPUs (AMD EPYC).", "Our DFT code, r²SCAN DFPT permittivity and Born charges with their ground state (15 atoms, 18 k-points): 51 s on 4 vCPUs (Intel Xeon).", "Our DFT code, r²SCAN DFPT permittivity and Born charges with their ground state (15 atoms, 4×4×4 k-mesh, 4×4×4 k-mesh for the field's response in a reduced basis): 42 s on 16 vCPUs (AMD EPYC).", "Together these used 3.4 vCPU-hours."]}}